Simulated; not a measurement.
{"formula": "PbMo6S8", "space_group": "R-3", "property": "electric field gradients and quadrupole couplings", "method": {"name": "r²SCAN", "program": "dft", "known_error": "In our tests on 74 crystals, none a known magnet or with a U, 83 quadrupole couplings lay typically 10% from the measured ones, but small ones can be far off, and in four salts with nearly degenerate d orbitals Fe's Mössbauer splittings were mostly 1.6 to 3 times too large."}, "notes": ["The gradients are for atoms at rest. Vzz is the tensor's principal value of largest size. A coupling is the size of eQVzz/h, for the isotope's tabulated quadrupole moment Q (Stone, IAEA, INDC(NDS)-0833, 2021). A site's number counts its element's sites in the structure's order.", "Spin–orbit coupling is left out, which can move the gradients at and beside Pb. In our tests it moved some heavy elements' by next to nothing, and Bi's in Bi₂Se₃ by over half.", "We haven't compared a gradient at Pb with measurement, so the known error doesn't cover it.", "The gradients are those of the magnetic state, whose order, uneven filling of the orbitals or slight distortion can give a site a gradient or an asymmetry that the structure's symmetry forbids. Where it makes a site's atoms differ, the largest is given. An NQR line leaves out the hyperfine field of that order, which would split it."], "caution": "Some of these results are doubtful; see the notes after them.", "values": {"sites": {"Pb": {"Vzz_1e21_V_per_m2": -27.0, "asymmetry": 0.0}, "Mo": {"Vzz_1e21_V_per_m2": -2.62, "asymmetry": 0.83, "isotope": "95Mo", "quadrupole_coupling_size_MHz": 1.4, "highest_NQR_line_MHz": 0.379}, "S1": {"Vzz_1e21_V_per_m2": 1.29, "asymmetry": 0.0, "Vzz_axis": "along c", "isotope": "33S", "quadrupole_coupling_size_MHz": 2.17, "highest_NQR_line_MHz": 1.08}, "S2": {"Vzz_1e21_V_per_m2": -3.34, "asymmetry": 0.42, "Vzz_axis": "at 54° to its shortest bond (to Mo)", "isotope": "33S", "quadrupole_coupling_size_MHz": 5.61, "highest_NQR_line_MHz": 2.88}}}, "structure": {"cell": {"a": 9.299, "c": 11.537}, "sites": [["Pb", "3a", 0, 0, 0], ["Mo", "18f", 0.013, 0.1708, 0.4043], ["S", "6c", 0, 0, 0.2451], ["S", "18f", 0.0106, 0.3763, 0.2512]], "relaxed_in": "r²SCAN", "starting_structure": "a measured one from the Crystallography Open Database"}, "ground_state": {"method": "r²SCAN", "program": "dft", "energy_above_hull_meV_per_atom": 0, "magnetic_order": "ferromagnetic", "kind_of_order_is_decided_in_this_method": false}, "notes_on_the_results": {"notes": ["By Löwdin's projections, S1's p orbital along the axis of Vzz holds 1.45 electrons, and the two across it 1.51 each on average; S2's p orbital along the axis of Vzz holds 1.57 electrons, and the two across it 1.49 each on average. These counts move charge from anions to cations, so they compare only between sites with like neighbours, and to about 0.03 electron. In our tests an imbalance of under 0.2 electron followed the gradient poorly.", "At Pb and Mo, a coarser mesh of k-points may change the gradient by up to a quarter, or by 0.04 × 10²¹ V/m² where it is small.", "Where the asymmetry is near 1, Vzz's sign and axis say little.", "The remaining notes are on the crystal's structure and ground state.", "The magnetic order is undecided, since the lowest states are too close to rank with confidence. DFT often gives a metal weak moments that the real one lacks, so this one's may not be real.", "The ground state's Fermi level lies about 0.4 eV below a gap of about 1.0 eV, with 2 holes between them for every 15 atoms.", "The moments vanish in a run with spin–orbit coupling, so the magnetic order that is given may exist only without it."]}, "run_times": {"this_property": ["r²SCAN single point with electric field gradients, 2 runs (15 atoms, spin-polarised): 35 s (324 k-points) and 79 s (686 k-points) on 16 vCPUs (AMD EPYC).", "r²SCAN single point (15 atoms, 324 k-points, spin-polarised): 40 s on 16 vCPUs (AMD EPYC).", "Together these used 41 vCPU-minutes."]}}